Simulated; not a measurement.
{"material": "amorphous Ti₀.₉B₀.₁O₁.₁₉N₀.₅₁ on 4H-SiC", "family": "amorphous insulators on GaN and silicon carbide", "design": {"channel": "4H-SiC", "host": "Ti", "guest": "B", "share": 0.1, "nitrogen": 0.3}, "what": "one periodic stack of amorphous Ti₀.₉B₀.₁O₁.₁₉N₀.₅₁ and 4H-SiC(0001), with two interfaces", "formula": "Ti36B4C120H24N24O54Si120", "method": "Quenched from the melt with the learned potential PET-MAD, and partly relaxed in r²SCAN with the channel's inner planes held. The barriers use this stack's line-up, HSE06 edges for the channel, and dielectric-dependent PBE0 edges for the vibrating glass. The channel is two mirrored halves, whose backs are capped with hydrogen and face each other across a gap.", "check_against_measurements": {"summary": "Barriers for holes were compared with 18 photoemission values from three groups, mostly of simple oxides on GaN. A change of insulator within one group's values was 0.63 eV off, against 1.03 eV for predicting no change, but among the metal oxides alone it was hardly better than predicting no change. Barriers for electrons failed the same check (1.6 eV off, no better than no change), and oxynitrides, the interface's own dipole and the other properties are unchecked.", "properties": {"barrier for holes": {"bar": "missed, with an error in a change of 0.63 eV, where 0.5 was allowed and predicting no change gives 1.03", "least_change_taken_as_resolved": "0.65 eV"}}, "failed": {"barrier for electrons": "an error in a change of 1.63 eV, against a bar of 0.50 and 1.60 for predicting no change"}}, "known_limit": "Against 12 measured cases on GaN and SiC, ten of this method's conduction edges were within about 0.8 eV, as often high as low. MgO's was about 3 eV too low, and that of an oxide of Al and Ti 1.5 eV too high. So a change in the barrier for electrons between insulators was no better than predicting none.", "caveats": ["By our own rule, a cell is partly crystallised if its cations' strongest Bragg peak is over half a perfect crystal's. Glassy ones have 0.15 to 0.4 of it, and some lie between.", "The hybrid's gaps of these glasses can miss those of real films by about 2 eV either way. Silica's is 9.9 eV against a measured 8.9 (Afanas'ev and Stesmans, 2000), and MgO's barriers on GaN are 2.3 eV for holes and 0.1 for electrons, against a measured 1.2 and 2.8 (Supardan and colleagues, 2019)."], "quench_ps": 13.8, "partly_crystallised": false, "strongest_bragg_peak_of_the_cations": 0.218, "barriers_ev": {"electrons": -0.539, "holes": 0.694}, "r2scan_gap_at_one_k_point_ev": 1.677, "largest_force_left_ev_angstrom": 0.357, "structure_from_learned_potential": {"lattice_angstrom": [[9.228, 5.328, 0.0], [-9.228, 5.328, 0.0], [0.0, 0.0, 45.131]], "sites_fractional": [["Si", 0.004, 0.5101, 0.6089], ["Si", 0.1653, 0.8361, 0.6065], ["Si", 0.005, 0.007, 0.6068], ["Si", 0.1678, 0.3395, 0.6066], ["Si", 0.3333, 0.6755, 0.6078], ["Si", 0.3353, 0.1765, 0.6072], ["Si", 0.5049, 0.5081, 0.606], ["Si", 0.6621, 0.8377, 0.607], ["Si", 0.5017, 0.0057, 0.6082], ["Si", 0.6646, 0.3363, 0.6081], ["Si", 0.8338, 0.6741, 0.6059], ["Si", 0.8319, 0.174, 0.6081], ["C", 0.1674, 0.6715, 0.5927], ["C", 0.334, 0.0059, 0.5949], ["C", 0.1688, 0.1735, 0.5928], ["C", 0.3359, 0.5076, 0.5941], ["C", 0.4985, 0.8397, 0.5928], ["C", 0.5022, 0.3397, 0.5927], ["C", 0.6685, 0.674, 0.5923], ["C", 0.8342, 0.006, 0.595], ["C", 0.6658, 0.1713, 0.5934], ["C", 0.833, 0.5039, 0.5948], ["C", 0.0009, 0.8381, 0.5923], ["C", 0.9996, 0.3396, 0.5944], ["Si", 0.1667, 0.6672, 0.5514], ["Si", 0.3337, 0.0009, 0.552], ["Si", 0.1671, 0.1677, 0.5512], ["Si", 0.3338, 0.5015, 0.5517], ["Si", 0.4994, 0.8345, 0.5514], ["Si", 0.5006, 0.3343, 0.5513], ["Si", 0.6669, 0.6678, 0.551], ["Si", 0.8334, 0.0011, 0.5521], ["Si", 0.6663, 0.1672, 0.5516], ["Si", 0.8332, 0.5003, 0.552], ["Si", 0.0, 0.8339, 0.551], ["Si", 0.9996, 0.3344, 0.552], ["C", 0.1667, 0.5, 0.5376], ["C", 0.3333, 0.8333, 0.5376], ["C", 0.1667, 1.0, 0.5376], ["C", 0.3333, 0.3333, 0.5376], ["C", 0.5, 0.6667, 0.5376], ["C", 0.5, 0.1667, 0.5376], ["C", 0.6667, 0.5, 0.5376], ["C", 0.8333, 0.8333, 0.5376], ["C", 0.6667, 1.0, 0.5376], ["C", 0.8333, 0.3333, 0.5376], ["C", 0.0, 0.6667, 0.5376], ["C", 0.0, 0.1667, 0.5376], ["Si", 0.1667, 0.5, 0.4956], ["Si", 0.3333, 0.8333, 0.4956], ["Si", 0.1667, 1.0, 0.4956], ["Si", 0.3333, 0.3333, 0.4956], ["Si", 0.5, 0.6667, 0.4956], ["Si", 0.5, 0.1667, 0.4956], ["Si", 0.6667, 0.5, 0.4956], ["Si", 0.8333, 0.8333, 0.4956], ["Si", 0.6667, 1.0, 0.4956], ["Si", 0.8333, 0.3333, 0.4956], ["Si", 0.0, 0.6667, 0.4956], ["Si", 0.0, 0.1667, 0.4956], ["C", 0.1667, 0.6667, 0.4817], ["C", 0.3333, 0.0, 0.4817], ["C", 0.1667, 0.1667, 0.4817], ["C", 0.3333, 0.5, 0.4817], ["C", 0.5, 0.8333, 0.4817], ["C", 0.5, 0.3333, 0.4817], ["C", 0.6667, 0.6667, 0.4817], ["C", 0.8333, 0.0, 0.4817], ["C", 0.6667, 0.1667, 0.4817], ["C", 0.8333, 0.5, 0.4817], ["C", 0.0, 0.8333, 0.4817], ["C", 0.0, 0.3333, 0.4817], ["Si", 0.1667, 0.6667, 0.4398], ["Si", 0.3333, 0.0, 0.4398], ["Si", 0.1667, 0.1667, 0.4398], ["Si", 0.3333, 0.5, 0.4398], ["Si", 0.5, 0.8333, 0.4398], ["Si", 0.5, 0.3333, 0.4398], ["Si", 0.6667, 0.6667, 0.4398], ["Si", 0.8333, 0.0, 0.4398], ["Si", 0.6667, 0.1667, 0.4398], ["Si", 0.8333, 0.5, 0.4398], ["Si", 0.0, 0.8333, 0.4398], ["Si", 0.0, 0.3333, 0.4398], ["C", 1.0, 0.5, 0.426], ["C", 0.1667, 0.8333, 0.426], ["C", 0.0, 0.0, 0.426], ["C", 0.1667, 0.3333, 0.426], ["C", 0.3333, 0.6667, 0.426], ["C", 0.3333, 0.1667, 0.426], ["C", 0.5, 0.5, 0.426], ["C", 0.6667, 0.8333, 0.426], ["C", 0.5, 1.0, 0.426], ["C", 0.6667, 0.3333, 0.426], ["C", 0.8333, 0.6667, 0.426], ["C", 0.8333, 0.1667, 0.426], ["Si", 1.0, 0.5, 0.3841], ["Si", 0.1667, 0.8333, 0.3841], ["Si", 0.0, 0.0, 0.3841], ["Si", 0.1667, 0.3333, 0.3841], ["Si", 0.3333, 0.6667, 0.3841], ["Si", 0.3333, 0.1667, 0.3841], ["Si", 0.5, 0.5, 0.3841], ["Si", 0.6667, 0.8333, 0.3841], ["Si", 0.5, 1.0, 0.3841], ["Si", 0.6667, 0.3333, 0.3841], ["Si", 0.8333, 0.6667, 0.3841], ["Si", 0.8333, 0.1667, 0.3841], ["C", 0.1667, 0.6667, 0.3701], ["C", 0.3333, 0.0, 0.3701], ["C", 0.1667, 0.1667, 0.3701], ["C", 0.3333, 0.5, 0.3701], ["C", 0.5, 0.8333, 0.3701], ["C", 0.5, 0.3333, 0.3701], ["C", 0.6667, 0.6667, 0.3701], ["C", 0.8333, 0.0, 0.3701], ["C", 0.6667, 0.1667, 0.3701], ["C", 0.8333, 0.5, 0.3701], ["C", 0.0, 0.8333, 0.3701], ["C", 0.0, 0.3333, 0.3701], ["H", 0.1667, 0.6667, 0.3464], ["H", 0.3333, 0.0, 0.3464], ["H", 0.1667, 0.1667, 0.3464], ["H", 0.3333, 0.5, 0.3464], ["H", 0.5, 0.8333, 0.3464], ["H", 0.5, 0.3333, 0.3464], ["H", 0.6667, 0.6667, 0.3464], ["H", 0.8333, 0.0, 0.3464], ["H", 0.6667, 0.1667, 0.3464], ["H", 0.8333, 0.5, 0.3464], ["H", 0.0, 0.8333, 0.3464], ["H", 0.0, 0.3333, 0.3464], ["Si", 0.9979, 0.5003, 0.9996], ["Si", 0.1684, 0.8331, 0.0015], ["Si", 0.9985, 0.9999, 0.0006], ["Si", 0.1694, 0.3345, 0.0005], ["Si", 0.3283, 0.6571, 0.9991], ["Si", 0.3303, 0.1634, 0.0008], ["Si", 0.4994, 0.4963, 0.9999], ["Si", 0.6673, 0.8341, 0.9966], ["Si", 0.5008, 0.9986, 0.0005], ["Si", 0.6614, 0.3302, 0.9992], ["Si", 0.8336, 0.6675, 0.9999], ["Si", 0.8332, 0.1675, 0.0007], ["C", 0.1657, 0.6644, 0.0145], ["C", 0.3347, 0.9992, 0.0146], ["C", 0.1647, 0.1658, 0.0145], ["C", 0.3351, 0.4984, 0.0145], ["C", 0.498, 0.8287, 0.012], ["C", 0.4978, 0.3306, 0.0143], ["C", 0.6659, 0.6675, 0.0128], ["C", 0.8312, 0.9987, 0.0136], ["C", 0.6662, 0.1671, 0.0142], ["C", 0.8298, 0.4978, 0.013], ["C", 0.0004, 0.8336, 0.014], ["C", 0.0006, 0.3346, 0.0134], ["Si", 0.1667, 0.6661, 0.0559], ["Si", 0.3339, 0.9999, 0.0561], ["Si", 0.1663, 0.1667, 0.056], ["Si", 0.3339, 0.5, 0.0559], ["Si", 0.4998, 0.8321, 0.0549], ["Si", 0.4998, 0.333, 0.0559], ["Si", 0.6663, 0.6673, 0.0551], ["Si", 0.8325, 0.9993, 0.0555], ["Si", 0.6665, 0.1671, 0.0559], ["Si", 0.8325, 0.4994, 0.0554], ["Si", 0.9999, 0.8334, 0.0559], ["Si", 0.0002, 0.3338, 0.0556], ["C", 0.1667, 0.5, 0.0696], ["C", 0.3333, 0.8333, 0.0696], ["C", 0.1667, 1.0, 0.0696], ["C", 0.3333, 0.3333, 0.0696], ["C", 0.5, 0.6667, 0.0696], ["C", 0.5, 0.1667, 0.0696], ["C", 0.6667, 0.5, 0.0696], ["C", 0.8333, 0.8333, 0.0696], ["C", 0.6667, 1.0, 0.0696], ["C", 0.8333, 0.3333, 0.0696], ["C", 0.0, 0.6667, 0.0696], ["C", 0.0, 0.1667, 0.0696], ["Si", 0.1667, 0.5, 0.1116], ["Si", 0.3333, 0.8333, 0.1116], ["Si", 0.1667, 1.0, 0.1116], ["Si", 0.3333, 0.3333, 0.1116], ["Si", 0.5, 0.6667, 0.1116], ["Si", 0.5, 0.1667, 0.1116], ["Si", 0.6667, 0.5, 0.1116], ["Si", 0.8333, 0.8333, 0.1116], ["Si", 0.6667, 1.0, 0.1116], ["Si", 0.8333, 0.3333, 0.1116], ["Si", 0.0, 0.6667, 0.1116], ["Si", 0.0, 0.1667, 0.1116], ["C", 0.1667, 0.6667, 0.1256], ["C", 0.3333, 0.0, 0.1256], ["C", 0.1667, 0.1667, 0.1256], ["C", 0.3333, 0.5, 0.1256], ["C", 0.5, 0.8333, 0.1256], ["C", 0.5, 0.3333, 0.1256], ["C", 0.6667, 0.6667, 0.1256], ["C", 0.8333, 0.0, 0.1256], ["C", 0.6667, 0.1667, 0.1256], ["C", 0.8333, 0.5, 0.1256], ["C", 0.0, 0.8333, 0.1256], ["C", 0.0, 0.3333, 0.1256], ["Si", 0.1667, 0.6667, 0.1674], ["Si", 0.3333, 0.0, 0.1674], ["Si", 0.1667, 0.1667, 0.1674], ["Si", 0.3333, 0.5, 0.1674], ["Si", 0.5, 0.8333, 0.1674], ["Si", 0.5, 0.3333, 0.1674], ["Si", 0.6667, 0.6667, 0.1674], ["Si", 0.8333, 0.0, 0.1674], ["Si", 0.6667, 0.1667, 0.1674], ["Si", 0.8333, 0.5, 0.1674], ["Si", 0.0, 0.8333, 0.1674], ["Si", 0.0, 0.3333, 0.1674], ["C", 1.0, 0.5, 0.1812], ["C", 0.1667, 0.8333, 0.1812], ["C", 0.0, 0.0, 0.1812], ["C", 0.1667, 0.3333, 0.1812], ["C", 0.3333, 0.6667, 0.1812], ["C", 0.3333, 0.1667, 0.1812], ["C", 0.5, 0.5, 0.1812], ["C", 0.6667, 0.8333, 0.1812], ["C", 0.5, 1.0, 0.1812], ["C", 0.6667, 0.3333, 0.1812], ["C", 0.8333, 0.6667, 0.1812], ["C", 0.8333, 0.1667, 0.1812], ["Si", 1.0, 0.5, 0.2232], ["Si", 0.1667, 0.8333, 0.2232], ["Si", 0.0, 0.0, 0.2232], ["Si", 0.1667, 0.3333, 0.2232], ["Si", 0.3333, 0.6667, 0.2232], ["Si", 0.3333, 0.1667, 0.2232], ["Si", 0.5, 0.5, 0.2232], ["Si", 0.6667, 0.8333, 0.2232], ["Si", 0.5, 1.0, 0.2232], ["Si", 0.6667, 0.3333, 0.2232], ["Si", 0.8333, 0.6667, 0.2232], ["Si", 0.8333, 0.1667, 0.2232], ["C", 0.1667, 0.6667, 0.2371], ["C", 0.3333, 0.0, 0.2371], ["C", 0.1667, 0.1667, 0.2371], ["C", 0.3333, 0.5, 0.2371], ["C", 0.5, 0.8333, 0.2371], ["C", 0.5, 0.3333, 0.2371], ["C", 0.6667, 0.6667, 0.2371], ["C", 0.8333, 0.0, 0.2371], ["C", 0.6667, 0.1667, 0.2371], ["C", 0.8333, 0.5, 0.2371], ["C", 0.0, 0.8333, 0.2371], ["C", 0.0, 0.3333, 0.2371], ["H", 0.1667, 0.6667, 0.2608], ["H", 0.3333, 0.0, 0.2608], ["H", 0.1667, 0.1667, 0.2608], ["H", 0.3333, 0.5, 0.2608], ["H", 0.5, 0.8333, 0.2608], ["H", 0.5, 0.3333, 0.2608], ["H", 0.6667, 0.6667, 0.2608], ["H", 0.8333, 0.0, 0.2608], ["H", 0.6667, 0.1667, 0.2608], ["H", 0.8333, 0.5, 0.2608], ["H", 0.0, 0.8333, 0.2608], ["H", 0.0, 0.3333, 0.2608], ["O", 0.264, 0.4768, 0.9163], ["O", 0.2885, 0.0687, 0.7514], ["O", 0.9024, 0.726, 0.7808], ["Ti", 0.5152, 0.7842, 0.7793], ["B", 0.1306, 0.3978, 0.8263], ["Ti", 0.4524, 0.1239, 0.9386], ["N", 0.1925, 0.3101, 0.7496], ["N", 0.1664, 0.7925, 0.7523], ["Ti", 0.9598, 0.3399, 0.7197], ["O", 0.0215, 0.5364, 0.6445], ["N", 0.0067, 0.0339, 0.7917], ["O", 0.5102, 0.9236, 0.7539], ["Ti", 0.656, 0.103, 0.7367], ["Ti", 0.8913, 0.9888, 0.8773], ["N", 0.6483, 0.5381, 0.6984], ["N", 0.2987, 0.6199, 0.9613], ["N", 0.1255, 0.4214, 0.8583], ["Ti", 0.4322, 0.1215, 0.8771], ["O", 0.5968, 0.4472, 0.8121], ["N", 0.3201, 0.1502, 0.9629], ["O", 0.9123, 0.8764, 0.9066], ["O", 0.265, 0.4894, 0.8121], ["O", 0.5304, 0.5165, 0.6426], ["N", 0.7576, 0.8724, 0.8499], ["Ti", 0.9948, 0.8444, 0.6647], ["O", 0.122, 0.4882, 0.6945], ["O", 0.3127, 0.2758, 0.8076], ["B", 0.2543, 0.4792, 0.9469], ["Ti", 0.1135, 0.9095, 0.7263], ["Ti", 0.7523, 0.204, 0.8813], ["O", 0.6479, 0.321, 0.6449], ["O", 0.0285, 0.0068, 0.6424], ["N", 0.9999, 0.2008, 0.6975], ["Ti", 0.7894, 0.7729, 0.9354], ["N", 0.186, 0.3409, 0.9624], ["O", 0.8244, 0.167, 0.9645], ["Ti", 0.0543, 0.539, 0.8779], ["Ti", 0.1506, 0.6773, 0.6733], ["Ti", 0.8486, 0.0194, 0.706], ["N", 0.6525, 0.0163, 0.6969], ["O", 0.6401, 0.3228, 0.9625], ["O", 0.0031, 0.0085, 0.964], ["Ti", 0.4357, 0.4599, 0.8241], ["Ti", 0.1832, 0.0954, 0.8212], ["B", 0.2707, 0.8477, 0.8942], ["N", 0.6848, 0.8542, 0.9578], ["N", 0.041, 0.0908, 0.8483], ["N", 0.3539, 0.3765, 0.696], ["O", 0.8373, 0.6772, 0.9638], ["O", 0.0945, 0.6216, 0.8007], ["N", 0.7146, 0.899, 0.7974], ["O", 0.8365, 0.8561, 0.6847], ["O", 0.3253, 0.8852, 0.8656], ["Ti", 0.3385, 0.2177, 0.7218], ["Ti", 0.4795, 0.3465, 0.6684], ["O", 0.8749, 0.3949, 0.8906], ["O", 0.3984, 0.4321, 0.8627], ["Ti", 0.3239, 0.9333, 0.7721], ["N", 0.6306, 0.8181, 0.6442], ["N", 0.0476, 0.7586, 0.6958], ["O", 0.6033, 0.1951, 0.8586], ["O", 0.6542, 0.7251, 0.7502], ["Ti", 0.5914, 0.4349, 0.9347], ["Ti", 0.1608, 0.1628, 0.9452], ["O", 0.0291, 0.3014, 0.8069], ["Ti", 0.6712, 0.4027, 0.7188], ["Ti", 0.4919, 0.8442, 0.6721], ["Ti", 0.0212, 0.138, 0.7575], ["Ti", 0.1746, 0.354, 0.6819], ["O", 0.3517, 0.2061, 0.643], ["O", 0.6761, 0.6046, 0.9149], ["O", 0.5426, 0.6758, 0.8186], ["O", 0.525, 0.6994, 0.6947], ["O", 0.328, 0.6947, 0.644], ["Ti", 0.5251, 0.5794, 0.7254], ["Ti", 0.842, 0.8463, 0.7717], ["O", 0.6053, 0.1043, 0.9132], ["O", 0.3267, 0.8014, 0.6916], ["O", 0.8139, 0.1843, 0.6445], ["O", 0.5162, 0.0107, 0.9642], ["Ti", 0.1982, 0.4576, 0.7704], ["N", 0.4836, 0.2715, 0.9111], ["N", 0.9547, 0.9549, 0.7362], ["O", 0.1974, 0.0632, 0.6996], ["O", 0.1774, 0.8282, 0.9653], ["O", 0.8292, 0.1554, 0.8513], ["O", 0.0592, 0.6617, 0.852], ["O", 0.3795, 0.8105, 0.8013], ["O", 0.1445, 0.1893, 0.9064], ["Ti", 0.2236, 0.7867, 0.8275], ["O", 0.3839, 0.6022, 0.7576], ["O", 0.5012, 0.4851, 0.9637], ["N", 0.5059, 0.2367, 0.7003], ["O", 0.8348, 0.6937, 0.6429], ["O", 0.1472, 0.825, 0.643], ["Ti", 0.0048, 0.6268, 0.7694], ["O", 0.042, 0.4718, 0.752], ["Ti", 0.6995, 0.0307, 0.9393], ["Ti", 0.6176, 0.3698, 0.7783], ["Ti", 0.2285, 0.3614, 0.8837], ["O", 0.3209, 0.9744, 0.9114], ["O", 0.5152, 0.0103, 0.6454], ["Ti", 0.1599, 0.6708, 0.9461], ["O", 0.3068, 0.1339, 0.8555], ["O", 0.5876, 0.1922, 0.7663], ["O", 0.1703, 0.3433, 0.6425], ["O", 0.0005, 0.5155, 0.9632], ["O", 0.8145, 0.072, 0.906], ["O", 0.5128, 0.3963, 0.7475], ["N", 0.8415, 0.1388, 0.7445], ["B", 0.6694, 0.807, 0.8247], ["Ti", 0.6799, 0.1804, 0.6705], ["N", 0.7816, 0.3086, 0.7056], ["Ti", 0.6665, 0.6971, 0.6672], ["Ti", 0.8929, 0.0738, 0.8214], ["N", 0.2258, 0.9385, 0.8088], ["O", 0.7859, 0.4728, 0.7574], ["N", 0.1776, 0.7033, 0.9052]]}, "structure_after_r2scan": {"lattice_angstrom": [[9.228, 5.328, 0.0], [-9.228, 5.328, 0.0], [0.0, 0.0, 45.131]], "sites_fractional": [["Si", 0.0025, 0.5051, 0.6087], ["Si", 0.1641, 0.8318, 0.6073], ["Si", 0.0028, 0.0015, 0.6067], ["Si", 0.1669, 0.3348, 0.6059], ["Si", 0.3324, 0.6695, 0.6075], ["Si", 0.333, 0.1702, 0.6067], ["Si", 0.5039, 0.5021, 0.6062], ["Si", 0.6618, 0.8305, 0.6075], ["Si", 0.501, 0.9991, 0.608], ["Si", 0.6632, 0.3303, 0.6082], ["Si", 0.8341, 0.6703, 0.6069], ["Si", 0.832, 0.1689, 0.6074], ["C", 0.1666, 0.6682, 0.593], ["C", 0.3333, 0.0008, 0.595], ["C", 0.1669, 0.1684, 0.5925], ["C", 0.3355, 0.5028, 0.5938], ["C", 0.4986, 0.8344, 0.593], ["C", 0.5008, 0.3341, 0.5928], ["C", 0.6679, 0.6682, 0.5925], ["C", 0.8327, 0.0008, 0.5948], ["C", 0.6651, 0.1664, 0.5934], ["C", 0.8317, 0.4997, 0.5951], ["C", 0.0005, 0.834, 0.5926], ["C", 0.9992, 0.3357, 0.594], ["Si", 0.1665, 0.6669, 0.5515], ["Si", 0.3334, 0.9998, 0.552], ["Si", 0.1667, 0.1668, 0.5511], ["Si", 0.3341, 0.5009, 0.5516], ["Si", 0.4996, 0.8336, 0.5515], ["Si", 0.5005, 0.3335, 0.5513], ["Si", 0.6669, 0.6669, 0.5512], ["Si", 0.8329, 0.9999, 0.552], ["Si", 0.6661, 0.1664, 0.5516], ["Si", 0.8328, 0.4996, 0.5522], ["Si", 0.0, 0.833, 0.5513], ["Si", 0.9995, 0.3338, 0.5518], ["C", 0.1667, 0.5, 0.5376], ["C", 0.3333, 0.8333, 0.5376], ["C", 0.1667, 1.0, 0.5376], ["C", 0.3333, 0.3333, 0.5376], ["C", 0.5, 0.6667, 0.5376], ["C", 0.5, 0.1667, 0.5376], ["C", 0.6667, 0.5, 0.5376], ["C", 0.8333, 0.8333, 0.5376], ["C", 0.6667, 1.0, 0.5376], ["C", 0.8333, 0.3333, 0.5376], ["C", 0.0, 0.6667, 0.5376], ["C", 0.0, 0.1667, 0.5376], ["Si", 0.1667, 0.5, 0.4956], ["Si", 0.3333, 0.8333, 0.4956], ["Si", 0.1667, 1.0, 0.4956], ["Si", 0.3333, 0.3333, 0.4956], ["Si", 0.5, 0.6667, 0.4956], ["Si", 0.5, 0.1667, 0.4956], ["Si", 0.6667, 0.5, 0.4956], ["Si", 0.8333, 0.8333, 0.4956], ["Si", 0.6667, 1.0, 0.4956], ["Si", 0.8333, 0.3333, 0.4956], ["Si", 0.0, 0.6667, 0.4956], ["Si", 0.0, 0.1667, 0.4956], ["C", 0.1667, 0.6667, 0.4817], ["C", 0.3333, 0.0, 0.4817], ["C", 0.1667, 0.1667, 0.4817], ["C", 0.3333, 0.5, 0.4817], ["C", 0.5, 0.8333, 0.4817], ["C", 0.5, 0.3333, 0.4817], ["C", 0.6667, 0.6667, 0.4817], ["C", 0.8333, 0.0, 0.4817], ["C", 0.6667, 0.1667, 0.4817], ["C", 0.8333, 0.5, 0.4817], ["C", 0.0, 0.8333, 0.4817], ["C", 0.0, 0.3333, 0.4817], ["Si", 0.1667, 0.6667, 0.4398], ["Si", 0.3333, 0.0, 0.4398], ["Si", 0.1667, 0.1667, 0.4398], ["Si", 0.3333, 0.5, 0.4398], ["Si", 0.5, 0.8333, 0.4398], ["Si", 0.5, 0.3333, 0.4398], ["Si", 0.6667, 0.6667, 0.4398], ["Si", 0.8333, 0.0, 0.4398], ["Si", 0.6667, 0.1667, 0.4398], ["Si", 0.8333, 0.5, 0.4398], ["Si", 0.0, 0.8333, 0.4398], ["Si", 0.0, 0.3333, 0.4398], ["C", 1.0, 0.5, 0.426], ["C", 0.1667, 0.8333, 0.426], ["C", 0.0, 0.0, 0.426], ["C", 0.1667, 0.3333, 0.426], ["C", 0.3333, 0.6667, 0.426], ["C", 0.3333, 0.1667, 0.426], ["C", 0.5, 0.5, 0.426], ["C", 0.6667, 0.8333, 0.426], ["C", 0.5, 1.0, 0.426], ["C", 0.6667, 0.3333, 0.426], ["C", 0.8333, 0.6667, 0.426], ["C", 0.8333, 0.1667, 0.426], ["Si", 1.0, 0.5, 0.3841], ["Si", 0.1667, 0.8333, 0.3841], ["Si", 0.0, 0.0, 0.3841], ["Si", 0.1667, 0.3333, 0.3841], ["Si", 0.3333, 0.6667, 0.3841], ["Si", 0.3333, 0.1667, 0.3841], ["Si", 0.5, 0.5, 0.3841], ["Si", 0.6667, 0.8333, 0.3841], ["Si", 0.5, 1.0, 0.3841], ["Si", 0.6667, 0.3333, 0.3841], ["Si", 0.8333, 0.6667, 0.3841], ["Si", 0.8333, 0.1667, 0.3841], ["C", 0.1667, 0.6667, 0.3701], ["C", 0.3333, 0.0, 0.3701], ["C", 0.1667, 0.1667, 0.3701], ["C", 0.3333, 0.5, 0.3701], ["C", 0.5, 0.8333, 0.3701], ["C", 0.5, 0.3333, 0.3701], ["C", 0.6667, 0.6667, 0.3701], ["C", 0.8333, 0.0, 0.3701], ["C", 0.6667, 0.1667, 0.3701], ["C", 0.8333, 0.5, 0.3701], ["C", 0.0, 0.8333, 0.3701], ["C", 0.0, 0.3333, 0.3701], ["H", 0.1667, 0.6667, 0.3464], ["H", 0.3333, 0.0, 0.3464], ["H", 0.1667, 0.1667, 0.3464], ["H", 0.3333, 0.5, 0.3464], ["H", 0.5, 0.8333, 0.3464], ["H", 0.5, 0.3333, 0.3464], ["H", 0.6667, 0.6667, 0.3464], ["H", 0.8333, 0.0, 0.3464], ["H", 0.6667, 0.1667, 0.3464], ["H", 0.8333, 0.5, 0.3464], ["H", 0.0, 0.8333, 0.3464], ["H", 0.0, 0.3333, 0.3464], ["Si", 0.9961, 0.4992, 0.0], ["Si", 0.1691, 0.8328, 0.0011], ["Si", 0.9982, 0.9985, 0.0002], ["Si", 0.1686, 0.3347, 0.0005], ["Si", 0.327, 0.6569, 0.9987], ["Si", 0.3331, 0.1653, 0.0006], ["Si", 0.5015, 0.4974, 0.0005], ["Si", 0.6642, 0.8281, 0.9973], ["Si", 0.5016, 0.9974, 0.0011], ["Si", 0.664, 0.33, 0.0001], ["Si", 0.8317, 0.6641, 0.0008], ["Si", 0.8295, 0.1613, 0.9991], ["C", 0.1652, 0.6641, 0.0141], ["C", 0.3349, 0.9993, 0.0142], ["C", 0.1653, 0.1655, 0.0141], ["C", 0.335, 0.4987, 0.0143], ["C", 0.4966, 0.8271, 0.0124], ["C", 0.499, 0.3308, 0.0145], ["C", 0.6661, 0.6658, 0.014], ["C", 0.8304, 0.9958, 0.0132], ["C", 0.6666, 0.165, 0.0141], ["C", 0.8305, 0.4969, 0.014], ["C", 0.0008, 0.8323, 0.0134], ["C", 0.9977, 0.3313, 0.0124], ["Si", 0.1666, 0.6662, 0.0558], ["Si", 0.3338, 0.0001, 0.056], ["Si", 0.1666, 0.1667, 0.0558], ["Si", 0.3339, 0.5002, 0.0558], ["Si", 0.4993, 0.8314, 0.0551], ["Si", 0.4997, 0.3329, 0.056], ["Si", 0.6663, 0.667, 0.0556], ["Si", 0.8323, 0.9988, 0.0553], ["Si", 0.6669, 0.1666, 0.0558], ["Si", 0.8326, 0.4992, 0.0558], ["Si", 0.0, 0.8332, 0.0557], ["Si", 0.9992, 0.3327, 0.0552], ["C", 0.1667, 0.5, 0.0696], ["C", 0.3333, 0.8333, 0.0696], ["C", 0.1667, 1.0, 0.0696], ["C", 0.3333, 0.3333, 0.0696], ["C", 0.5, 0.6667, 0.0696], ["C", 0.5, 0.1667, 0.0696], ["C", 0.6667, 0.5, 0.0696], ["C", 0.8333, 0.8333, 0.0696], ["C", 0.6667, 1.0, 0.0696], ["C", 0.8333, 0.3333, 0.0696], ["C", 0.0, 0.6667, 0.0696], ["C", 0.0, 0.1667, 0.0696], ["Si", 0.1667, 0.5, 0.1116], ["Si", 0.3333, 0.8333, 0.1116], ["Si", 0.1667, 1.0, 0.1116], ["Si", 0.3333, 0.3333, 0.1116], ["Si", 0.5, 0.6667, 0.1116], ["Si", 0.5, 0.1667, 0.1116], ["Si", 0.6667, 0.5, 0.1116], ["Si", 0.8333, 0.8333, 0.1116], ["Si", 0.6667, 1.0, 0.1116], ["Si", 0.8333, 0.3333, 0.1116], ["Si", 0.0, 0.6667, 0.1116], ["Si", 0.0, 0.1667, 0.1116], ["C", 0.1667, 0.6667, 0.1256], ["C", 0.3333, 0.0, 0.1256], ["C", 0.1667, 0.1667, 0.1256], ["C", 0.3333, 0.5, 0.1256], ["C", 0.5, 0.8333, 0.1256], ["C", 0.5, 0.3333, 0.1256], ["C", 0.6667, 0.6667, 0.1256], ["C", 0.8333, 0.0, 0.1256], ["C", 0.6667, 0.1667, 0.1256], ["C", 0.8333, 0.5, 0.1256], ["C", 0.0, 0.8333, 0.1256], ["C", 0.0, 0.3333, 0.1256], ["Si", 0.1667, 0.6667, 0.1674], ["Si", 0.3333, 0.0, 0.1674], ["Si", 0.1667, 0.1667, 0.1674], ["Si", 0.3333, 0.5, 0.1674], ["Si", 0.5, 0.8333, 0.1674], ["Si", 0.5, 0.3333, 0.1674], ["Si", 0.6667, 0.6667, 0.1674], ["Si", 0.8333, 0.0, 0.1674], ["Si", 0.6667, 0.1667, 0.1674], ["Si", 0.8333, 0.5, 0.1674], ["Si", 0.0, 0.8333, 0.1674], ["Si", 0.0, 0.3333, 0.1674], ["C", 1.0, 0.5, 0.1812], ["C", 0.1667, 0.8333, 0.1812], ["C", 0.0, 0.0, 0.1812], ["C", 0.1667, 0.3333, 0.1812], ["C", 0.3333, 0.6667, 0.1812], ["C", 0.3333, 0.1667, 0.1812], ["C", 0.5, 0.5, 0.1812], ["C", 0.6667, 0.8333, 0.1812], ["C", 0.5, 1.0, 0.1812], ["C", 0.6667, 0.3333, 0.1812], ["C", 0.8333, 0.6667, 0.1812], ["C", 0.8333, 0.1667, 0.1812], ["Si", 1.0, 0.5, 0.2232], ["Si", 0.1667, 0.8333, 0.2232], ["Si", 0.0, 0.0, 0.2232], ["Si", 0.1667, 0.3333, 0.2232], ["Si", 0.3333, 0.6667, 0.2232], ["Si", 0.3333, 0.1667, 0.2232], ["Si", 0.5, 0.5, 0.2232], ["Si", 0.6667, 0.8333, 0.2232], ["Si", 0.5, 1.0, 0.2232], ["Si", 0.6667, 0.3333, 0.2232], ["Si", 0.8333, 0.6667, 0.2232], ["Si", 0.8333, 0.1667, 0.2232], ["C", 0.1667, 0.6667, 0.2371], ["C", 0.3333, 0.0, 0.2371], ["C", 0.1667, 0.1667, 0.2371], ["C", 0.3333, 0.5, 0.2371], ["C", 0.5, 0.8333, 0.2371], ["C", 0.5, 0.3333, 0.2371], ["C", 0.6667, 0.6667, 0.2371], ["C", 0.8333, 0.0, 0.2371], ["C", 0.6667, 0.1667, 0.2371], ["C", 0.8333, 0.5, 0.2371], ["C", 0.0, 0.8333, 0.2371], ["C", 0.0, 0.3333, 0.2371], ["H", 0.1667, 0.6667, 0.2608], ["H", 0.3333, 0.0, 0.2608], ["H", 0.1667, 0.1667, 0.2608], ["H", 0.3333, 0.5, 0.2608], ["H", 0.5, 0.8333, 0.2608], ["H", 0.5, 0.3333, 0.2608], ["H", 0.6667, 0.6667, 0.2608], ["H", 0.8333, 0.0, 0.2608], ["H", 0.6667, 0.1667, 0.2608], ["H", 0.8333, 0.5, 0.2608], ["H", 0.0, 0.8333, 0.2608], ["H", 0.0, 0.3333, 0.2608], ["O", 0.2945, 0.4774, 0.9168], ["O", 0.266, 0.0298, 0.7498], ["O", 0.9062, 0.6984, 0.7734], ["Ti", 0.5039, 0.7436, 0.7768], ["B", 0.1188, 0.3539, 0.8242], ["Ti", 0.3784, 0.0213, 0.9399], ["N", 0.168, 0.2688, 0.7518], ["N", 0.1694, 0.7602, 0.7513], ["Ti", 0.9435, 0.31, 0.7183], ["O", 0.0171, 0.5273, 0.6444], ["N", 0.979, 0.9832, 0.7966], ["O", 0.5084, 0.8833, 0.7521], ["Ti", 0.6411, 0.0686, 0.7347], ["Ti", 0.8415, 0.8958, 0.8827], ["N", 0.6388, 0.5138, 0.6978], ["N", 0.2931, 0.6196, 0.9602], ["N", 0.1067, 0.3752, 0.8561], ["Ti", 0.4083, 0.0366, 0.8784], ["O", 0.5608, 0.375, 0.8116], ["N", 0.3313, 0.1619, 0.9618], ["O", 0.83, 0.7703, 0.9108], ["O", 0.2565, 0.4443, 0.8114], ["O", 0.5276, 0.5033, 0.6429], ["N", 0.7076, 0.8081, 0.8518], ["Ti", 0.0305, 0.872, 0.6694], ["O", 0.1111, 0.4673, 0.6941], ["O", 0.2655, 0.2097, 0.8154], ["B", 0.2649, 0.4815, 0.9466], ["Ti", 0.0916, 0.871, 0.7302], ["Ti", 0.7228, 0.1358, 0.8777], ["O", 0.6416, 0.3058, 0.6451], ["O", 0.0217, 0.9993, 0.6423], ["N", 0.9921, 0.1811, 0.6954], ["Ti", 0.6993, 0.6667, 0.9392], ["N", 0.1894, 0.3438, 0.9623], ["O", 0.8094, 0.1419, 0.963], ["Ti", 0.0099, 0.4747, 0.8729], ["Ti", 0.141, 0.6618, 0.6739], ["Ti", 0.8493, 0.0018, 0.7076], ["N", 0.6473, 0.9933, 0.6962], ["O", 0.6522, 0.3247, 0.9639], ["O", 0.0093, 0.0129, 0.9637], ["Ti", 0.4099, 0.3996, 0.8249], ["Ti", 0.1493, 0.0257, 0.8278], ["B", 0.2341, 0.7578, 0.8913], ["N", 0.661, 0.8228, 0.9583], ["N", 0.9915, 0.9922, 0.8548], ["N", 0.3387, 0.348, 0.6968], ["O", 0.8272, 0.6634, 0.9647], ["O", 0.0935, 0.5703, 0.7976], ["N", 0.6881, 0.8405, 0.7984], ["O", 0.8427, 0.8438, 0.6867], ["O", 0.3021, 0.805, 0.8645], ["Ti", 0.3245, 0.187, 0.7202], ["Ti", 0.4713, 0.3309, 0.6675], ["O", 0.8338, 0.3272, 0.8864], ["O", 0.3897, 0.3899, 0.8643], ["Ti", 0.3216, 0.9077, 0.7721], ["N", 0.632, 0.8029, 0.6448], ["N", 0.0346, 0.7311, 0.6973], ["O", 0.5677, 0.1224, 0.8565], ["O", 0.6407, 0.6907, 0.7497], ["Ti", 0.5267, 0.3386, 0.9381], ["Ti", 0.1612, 0.1665, 0.9458], ["O", 0.0231, 0.2687, 0.8021], ["Ti", 0.6546, 0.3749, 0.7183], ["Ti", 0.4854, 0.8189, 0.6719], ["Ti", 0.9977, 0.12, 0.7671], ["Ti", 0.1653, 0.3385, 0.6808], ["O", 0.3425, 0.1911, 0.6429], ["O", 0.6188, 0.4969, 0.916], ["O", 0.5198, 0.6104, 0.8173], ["O", 0.5198, 0.6802, 0.6947], ["O", 0.3273, 0.6819, 0.6436], ["Ti", 0.5099, 0.5558, 0.7235], ["Ti", 0.8309, 0.8135, 0.7716], ["O", 0.5662, 0.0092, 0.9083], ["O", 0.3206, 0.7822, 0.6914], ["O", 0.8163, 0.1763, 0.644], ["O", 0.5105, 0.9992, 0.9643], ["Ti", 0.1836, 0.4268, 0.7701], ["N", 0.448, 0.1699, 0.9125], ["N", 0.9415, 0.9423, 0.7402], ["O", 0.1611, 0.0141, 0.6983], ["O", 0.1911, 0.8372, 0.9644], ["O", 0.805, 0.1125, 0.845], ["O", 0.0299, 0.6079, 0.8474], ["O", 0.3686, 0.7713, 0.7994], ["O", 0.1513, 0.184, 0.9064], ["Ti", 0.2075, 0.7328, 0.8251], ["O", 0.369, 0.5618, 0.7551], ["O", 0.5142, 0.4961, 0.9642], ["N", 0.4865, 0.2084, 0.6991], ["O", 0.8361, 0.6907, 0.6434], ["O", 0.149, 0.822, 0.6443], ["Ti", 0.0062, 0.5941, 0.7672], ["O", 0.03, 0.4417, 0.7493], ["Ti", 0.6848, 0.993, 0.9386], ["Ti", 0.5922, 0.3134, 0.7771], ["Ti", 0.2314, 0.3542, 0.8851], ["O", 0.2739, 0.8741, 0.9113], ["O", 0.5147, 0.9964, 0.6452], ["Ti", 0.1501, 0.6606, 0.9441], ["O", 0.2684, 0.0472, 0.8603], ["O", 0.5424, 0.1283, 0.7664], ["O", 0.1704, 0.3365, 0.6418], ["O", 0.9974, 0.5179, 0.9636], ["O", 0.8031, 0.0273, 0.9041], ["O", 0.4923, 0.3494, 0.7468], ["N", 0.8298, 0.1191, 0.7442], ["B", 0.6339, 0.7426, 0.825], ["Ti", 0.676, 0.1597, 0.6684], ["N", 0.763, 0.2781, 0.7053], ["Ti", 0.6823, 0.6869, 0.6666], ["Ti", 0.8484, 0.9847, 0.8272], ["N", 0.2097, 0.8893, 0.8084], ["O", 0.7616, 0.4227, 0.7575], ["N", 0.1338, 0.618, 0.9026]]}, "definitions": "The barrier for holes is the channel's valence edge less the insulator's, and that for electrons is the insulator's conduction edge less the channel's. By our own rule, the glass's valence edge passes over one filled level for every 20 anions, which in oxides usually puts it 0.2 to 0.7 eV under the highest, and with nitrogen can put it further. Its conduction edge passes over up to as many empty levels that are spread over fewer than ten atoms.", "run_times": ["r²SCAN and HSE06 on the channel's crystal (8 atoms): 8 s on 16 vCPUs (Intel Xeon).", "melt, quench and vibrations of the glass with PET-MAD, 6 runs (108 atoms): 790 to 1,838 s each on 4 vCPUs (AMD EPYC, Intel Xeon).", "r²SCAN relaxation of the glass in the DFT code, 6 runs (108 atoms): 291 to 974 s each on 16 vCPUs (AMD EPYC, Intel Xeon).", "levels of the glass in the DFT code, once with HSE06 and twice with dielectric-dependent PBE0, 6 runs (108 atoms): 263 to 928 s each on 16 vCPUs (AMD EPYC, Intel Xeon).", "melt and quench of the insulator on the channel with PET-MAD, 10 runs (286 atoms): 912 to 1,858 s each on 16 vCPUs (AMD EPYC, Intel Xeon).", "r²SCAN relaxation of the stack in the DFT code, 10 runs (382 atoms): 251 to 550 s each on 16 vCPUs (AMD EPYC, Intel Xeon)."]}